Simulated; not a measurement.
{"material": "ZrO2 with Ce on 3.12% of the cation sites, stress-free", "series": ["Fluorite oxides with 1 Ce on cation sites, in a cell of 32 formula units, stress-free: the host changes", "ZrO2 with 1 X on cation sites, in a cell of 32 formula units, stress-free: the element X changes", "ZrO2 with n Ce on cation sites, in a cell of 32 formula units, stress-free: the number n changes"], "method": "Plane-wave PAW DFT in our DFT code, with static nuclei, in a neutral periodic cell of 32 formula units, Zr31CeO64. Structures were searched with the learned potential PET-MAD, which also proposed the steps, and relaxed on r²SCAN+rVV10's forces at the k-point (¼, ¼, ¼). Values in r²SCAN, PBEsol and LDA are each relaxed again in that functional, on its own lattice, and HSE06's are single points on the r²SCAN+rVV10 structures. Energies, gaps and charges are taken on four k-points that include Γ, after a search for lower electronic states, which also tries spin in the main method, and in the others if the gap is narrow. A gap is between the last filled and the first empty level there, a defect's included. The smooth cutoff is centred at 570 eV, or 510 eV in HSE06. The cell's edges are free and its angles held. The polar phase's long axis is a, its polar and spacer layers alternate along b, and its polar axis is c. Space groups are those of the pure oxides. The starting state was tested for a plateau by relaxing its atoms further, towards 0.001 eV/Å, and then its cell if they moved, and any fall of over 0.5 meV per formula unit was kept. The reversed states and any minimum on a route weren't tested so. The cations are in one fixed quasi-random arrangement. Coordinations are Hoppe's effective ones, with their weighted bond lengths. The dopants' and vacancies' sites aren't searched again in the reversed state, so it can differ in energy. Uniform reversal is a climbing elastic band on which the rows of anions along c are held in step, as is the ions' net shift along a and b. The atoms are otherwise free. A barrier is its top over the starting state. That top wasn't tested for a second unstable direction, so a lower way may lie beside it. The polarisation is half the charge that a reversal moves along c, by Berry phases. Those phases, and the images' and the reversed state's energies, are at (¼, ¼, ¼). The steepest slope is the field along c at which the band's own path would run downhill throughout. Nothing is relaxed in a field, so it only estimates the intrinsic coercive field. Real films switch by nuclei and moving walls, at lower fields. The free path holds no atoms, and its barrier depends on the cell's size. It was searched with PET-MAD, on which its way between the saddles rests. The other methods have only the saddle that is highest in the main one.", "known_errors": ["The checks against measurements give mean differences, for r²SCAN+rVV10 unless another method is named. Our marks were set beforehand. A value's is in brackets, and changes between compositions or stresses have to be within 50% of their size, with 80% going the right way.", "The polarisation by the tetragonal route, against spontaneous ones inferred from Y-doped HfO2 films: 12% off on 3 values (mark 20%). This met our marks.", "That polarisation, against √3 times the remanent one of (111) HfO2 films with Ce, Y or Zr: 2.1 times as large on 5 values (mark 20%); the changes are 46% off; 2 of 2 go the right way. This missed our marks. A remanent value counts only the part of a film that is polar and switches.", "The steepest slope of a uniform reversal's energy against its polarisation, on the route where it's least, against the coercive fields along c of (111) HfO2 films with Ce, Y or Zr: 7.7 times as large on 5 values (mark 50%). This missed our marks. Films switch by nuclei and moving walls.", "Barriers have no measured values. Other dopants weren't checked, nor the effects of vacancies or strain.", "VASP's r²SCAN+rVV10 differs by 4% on 22 barriers (of 74 meV per formula unit on average).", "In undoped crystals, on 24 barriers (of 106 meV per formula unit on average), the differences from the RPA are 5% for r²SCAN+rVV10, 7% for r²SCAN, 5% for PBEsol, 9% for LDA and 12% for HSE06.", "The free path is searched twice, the second time harder, and the lower sound one is kept. ", "Our DFT code warns that the Berry phases' mesh is coarse, but 2×2×4 k-points changed 15 polarisations by 0.3% at most.", "Another quasi-random arrangement of the dopants changed 48 uniform barriers by 11% on average, and 37 meV per formula unit at most."], "starting_state": {"r²SCAN+rVV10": {"a_b_c_A": [5.28, 5.075, 5.096], "volume_per_cation_site_A3": 34.13, "by_element": {"Ce": {"coordination": 6.7, "bond_A": 2.261, "bader_charge_e": 2.41}, "Zr": {"coordination": 6.8, "bond_A": 2.148, "bader_charge_e": 2.69}, "O": {"coordination": 3.4, "bond_A": 2.149, "bader_charge_e": -1.34}}, "mean_anion_shifts_from_fluorite_A": {"tetragonal_along_a": 0.355, "polar_along_c": 0.284, "antipolar_along_c": 0.278}}, "gap_eV": {"r²SCAN+rVV10": 2.41, "HSE06": 4.03}}, "uniform_reversal": {"by the tetragonal structure": {"motion": "The threefold oxygens go back through their fluorite sites, and the same layers end polar.", "barrier_meV_per_formula_unit": {"r²SCAN+rVV10": 36.7, "r²SCAN": 35.7, "PBEsol": 35.6, "LDA": 32.4, "HSE06": 35.9}, "polarisation_uC_per_cm2": {"r²SCAN+rVV10": 52.4, "r²SCAN": 50.3, "PBEsol": 53.0, "LDA": 54.9}, "steepest_slope_as_a_field_there_and_back_MV_per_cm": {"r²SCAN+rVV10": [9.8, 9.8], "r²SCAN": [9.5, 9.4], "PBEsol": [9.6, 9.6], "LDA": [9.7, 9.7]}, "reversed_state's_energy_meV_per_formula_unit": {"r²SCAN+rVV10": -0.1, "r²SCAN": -0.1, "PBEsol": -0.1, "LDA": -0.1}, "r²SCAN+rVV10": {"tetragonal_minimum": "yes", "anions'_mean_travel_against_the_cations_A": 0.567, "effective_charge_of_an_anion_over_that_travel_e": -1.97, "images": {"charge_switched_uC_per_cm2": [0.0, 7.3, 14.2, 21.2, 27.9, 38.9, 52.4, 65.8, 77.0, 83.6, 90.4, 97.4, 104.7], "energy_meV_per_formula_unit": [0.0, 6.3, 19.9, 32.6, 36.7, 28.8, 21.1, 28.8, 36.7, 32.4, 19.9, 6.2, -0.1], "largest_force_left_eV_per_A": 0.04}}, "top": {"r²SCAN+rVV10": {"a_b_c_A": [5.251, 5.1, 5.107], "volume_per_cation_site_A3": 34.19, "by_element": {"Ce": {"coordination": 7.2, "bond_A": 2.283, "bader_charge_e": 2.42}, "Zr": {"coordination": 6.3, "bond_A": 2.138, "bader_charge_e": 2.69}, "O": {"coordination": 3.2, "bond_A": 2.142, "bader_charge_e": -1.34}}, "mean_anion_shifts_from_fluorite_A": {"tetragonal_along_a": 0.303, "polar_along_c": 0.124, "antipolar_along_c": 0.091}}, "gap_eV": {"r²SCAN+rVV10": 2.62, "HSE06": 4.18}}}, "with the layers changing roles": {"motion": "The spacer layers turn polar as the polar ones turn into spacers. Halfway is the Pbcn structure, or the tetragonal one where the antipolar shift vanishes.", "barrier_meV_per_formula_unit": {"r²SCAN+rVV10": 36.8, "r²SCAN": 35.9, "PBEsol": 35.7, "LDA": 32.5, "HSE06": 36.1}, "polarisation_uC_per_cm2": {"r²SCAN+rVV10": 52.4, "r²SCAN": 50.3, "PBEsol": 53.0, "LDA": 54.9}, "steepest_slope_as_a_field_there_and_back_MV_per_cm": {"r²SCAN+rVV10": [9.8, 9.9], "r²SCAN": [9.6, 9.5], "PBEsol": [9.5, 9.7], "LDA": [9.9, 9.4]}, "reversed_state's_energy_meV_per_formula_unit": {"r²SCAN+rVV10": -0.1, "r²SCAN": 0.0, "PBEsol": -0.1, "LDA": -0.1}, "antipolar_shift_near_halfway_A": {"r²SCAN+rVV10": 0.0, "r²SCAN": 0.0, "PBEsol": 0.0, "LDA": 0.0}, "r²SCAN+rVV10": {"anions'_mean_travel_against_the_cations_A": 0.567, "effective_charge_of_an_anion_over_that_travel_e": -1.97, "images": {"charge_switched_uC_per_cm2": [0.0, 6.0, 11.6, 17.9, 24.9, 28.1, 39.6, 52.7, 66.0, 73.3, 77.0, 86.4, 92.7, 98.6, 104.7], "energy_meV_per_formula_unit": [0.0, 4.6, 15.4, 27.5, 35.7, 36.8, 28.1, 21.6, 28.4, 35.7, 36.8, 28.2, 15.4, 4.5, -0.1], "largest_force_left_eV_per_A": 0.08}}, "top": {"r²SCAN+rVV10": {"a_b_c_A": [5.251, 5.101, 5.107], "volume_per_cation_site_A3": 34.2, "by_element": {"Ce": {"coordination": 7.2, "bond_A": 2.283, "bader_charge_e": 2.42}, "Zr": {"coordination": 6.3, "bond_A": 2.138, "bader_charge_e": 2.69}, "O": {"coordination": 3.2, "bond_A": 2.142, "bader_charge_e": -1.34}}, "mean_anion_shifts_from_fluorite_A": {"tetragonal_along_a": 0.302, "polar_along_c": 0.123, "antipolar_along_c": 0.09}}, "gap_eV": {"r²SCAN+rVV10": 2.62, "HSE06": 4.18}}}, "across the cation planes": {"motion": "The threefold oxygens go on through a plane of cations, by the Pbcm structure. That moves charge the opposite way to the other two routes.", "barrier_meV_per_formula_unit": {"r²SCAN+rVV10": 128.7, "r²SCAN": 141.8, "PBEsol": 134.4, "LDA": 130.8, "HSE06": 162.9}, "polarisation_uC_per_cm2": {"r²SCAN+rVV10": 67.2, "r²SCAN": 68.7, "PBEsol": 67.2, "LDA": 67.1}, "steepest_slope_as_a_field_there_and_back_MV_per_cm": {"r²SCAN+rVV10": [13.4, 13.4], "r²SCAN": [14.3, 14.3], "PBEsol": [14.1, 14.1], "LDA": [14.0, 14.0]}, "reversed_state's_energy_meV_per_formula_unit": {"r²SCAN+rVV10": -0.1, "r²SCAN": -0.1, "PBEsol": -0.1, "LDA": -0.1}, "r²SCAN+rVV10": {"anions'_mean_travel_against_the_cations_A": 0.707, "effective_charge_of_an_anion_over_that_travel_e": -2.03, "images": {"charge_switched_uC_per_cm2": [0.0, 8.5, 19.2, 33.7, 50.1, 67.2, 84.4, 100.8, 115.2, 126.0, 134.5], "energy_meV_per_formula_unit": [0.0, 7.6, 31.9, 72.4, 112.1, 128.5, 112.1, 72.5, 32.0, 7.6, -0.1], "largest_force_left_eV_per_A": 0.03}}, "top": {"r²SCAN+rVV10": {"a_b_c_A": [5.308, 5.023, 4.99], "volume_per_cation_site_A3": 33.26, "by_element": {"Ce": {"coordination": 6.5, "bond_A": 2.264, "bader_charge_e": 2.4}, "Zr": {"coordination": 6.1, "bond_A": 2.127, "bader_charge_e": 2.68}, "O": {"coordination": 3.0, "bond_A": 2.116, "bader_charge_e": -1.33}}, "mean_anion_shifts_from_fluorite_A": {"tetragonal_along_a": 0.372, "polar_along_c": 0.624, "antipolar_along_c": 0.624}}, "gap_eV": {"r²SCAN+rVV10": 2.5, "HSE06": 4.06}}}}, "easiest_uniform_route": {"r²SCAN+rVV10": "by the tetragonal structure or with the layers changing roles (within 2 meV)", "r²SCAN": "by the tetragonal structure or with the layers changing roles (within 2 meV)", "PBEsol": "by the tetragonal structure or with the layers changing roles (within 2 meV)", "LDA": "by the tetragonal structure or with the layers changing roles (within 2 meV)", "HSE06": "by the tetragonal structure or with the layers changing roles (within 2 meV)"}, "lowest_free_path_found": {"search": "PET-MAD relaxed 14 paths, towards 3 reversed states. The one that was kept, by its r²SCAN+rVV10 top, began as the route with the layers changing roles, taken as a moving front. It has 2 high summits in PET-MAD, of which r²SCAN+rVV10 refined 2.", "barrier_meV_per_formula_unit": {"r²SCAN+rVV10": 36.0, "r²SCAN": 35.3, "PBEsol": 34.7, "LDA": 30.2, "HSE06": 34.9}, "r²SCAN+rVV10": {"barrier_eV_per_cell": 1.15, "barrier_over_the_lowest_uniform_one": 0.98, "rows_of_oxygen_at_the_top": {"under a fifth of the way": 8, "on their way": 8, "over four fifths of the way": 0}}, "top": {"r²SCAN+rVV10": {"a_b_c_A": [5.252, 5.1, 5.108], "volume_per_cation_site_A3": 34.2, "by_element": {"Ce": {"coordination": 7.3, "bond_A": 2.287, "bader_charge_e": 2.42}, "Zr": {"coordination": 6.3, "bond_A": 2.138, "bader_charge_e": 2.69}, "O": {"coordination": 3.2, "bond_A": 2.142, "bader_charge_e": -1.34}}, "mean_anion_shifts_from_fluorite_A": {"tetragonal_along_a": 0.304, "polar_along_c": 0.128, "antipolar_along_c": 0.096}}, "gap_eV": {"r²SCAN+rVV10": 2.6, "HSE06": 4.15}}}, "changes": {"from": "ZrO2, stress-free", "the barrier to uniform reversal by the tetragonal structure, in meV per formula unit": {"r²SCAN+rVV10": -5.5, "r²SCAN": -5.1, "PBEsol": -5.9, "LDA": -6.6, "HSE06": -5.2, "methods_agree_on_the_sign": "yes"}, "the barrier to uniform reversal with the layers changing roles, in meV per formula unit": "Not compared, as the two cases' bands pass by different structures halfway.", "the barrier to uniform reversal across the cation planes, in meV per formula unit": {"r²SCAN+rVV10": -0.4, "r²SCAN": -0.6, "PBEsol": -0.4, "LDA": 0.1, "HSE06": -0.9, "methods_agree_on_the_sign": "too close to tell"}, "the barrier on the lowest free path found, in meV per formula unit": {"r²SCAN+rVV10": -6.2, "r²SCAN": -5.5, "PBEsol": -6.9, "LDA": -8.1, "HSE06": -6.0, "methods_agree_on_the_sign": "yes", "note": "The two paths lead to different reversed states, by different routes, which the methods can rank differently. The two paths differ in kind, as only one has its rows in step at its top."}, "the polarisation that reverses by the tetragonal structure, in μC/cm²": {"r²SCAN+rVV10": -1.3, "r²SCAN": -1.4, "PBEsol": -1.5, "LDA": -1.5, "methods_agree_on_the_sign": "yes"}, "the polarisation that reverses across the cation planes, in μC/cm²": {"r²SCAN+rVV10": 0.7, "r²SCAN": 0.9, "PBEsol": 1.0, "LDA": 1.0, "methods_agree_on_the_sign": "yes"}}, "r²SCAN+rVV10_structure_at_the_top_by_the_tetragonal_structure": {"cell_A": [[10.502, 0.0, 0.0], [0.0, 10.2, 0.0], [0.0, 0.0, 10.214]], "fractional_positions": {"Ce": "0.0036 0.0002 0.0156", "Zr": "0.0066 0.0034 0.5107; 0.9956 0.2513 0.2643; 0.9926 0.2472 0.7596; 0.0057 0.5025 0.0110; 0.0071 0.5037 0.5108; 0.9938 0.7441 0.2624; 0.9942 0.7457 0.7584; 0.2475 0.0018 0.2630; 0.2434 0.0040 0.7585; 0.2577 0.2461 0.0085; 0.2563 0.2475 0.5103; 0.2451 0.5021 0.2598; 0.2427 0.5030 0.7608; 0.2585 0.7458 0.0114; 0.2584 0.7467 0.5105; 0.5064 0.0025 0.0102; 0.5074 0.0038 0.5100; 0.4929 0.2479 0.2596; 0.4938 0.2461 0.7600; 0.5064 0.5027 0.0094; 0.5071 0.5039 0.5096; 0.4950 0.7478 0.2590; 0.4932 0.7474 0.7599; 0.7427 0.0065 0.2601; 0.7431 0.0018 0.7602; 0.7551 0.2507 0.0115; 0.7561 0.2469 0.5112; 0.7430 0.5040 0.2605; 0.7429 0.5037 0.7594; 0.7558 0.7466 0.0094; 0.7569 0.7479 0.5094", "O": "0.1491 0.1337 0.1414; 0.1030 0.1332 0.3880; 0.1466 0.1316 0.6349; 0.1105 0.1389 0.8830; 0.0883 0.3891 0.1581; 0.1605 0.3879 0.4058; 0.0875 0.3889 0.6568; 0.1641 0.3922 0.9102; 0.1483 0.6295 0.1371; 0.1047 0.6331 0.3887; 0.1470 0.6327 0.6374; 0.1014 0.6322 0.8875; 0.0998 0.8807 0.1658; 0.1659 0.8929 0.4142; 0.0862 0.8901 0.6595; 0.1635 0.8834 0.9030; 0.3971 0.1171 0.1398; 0.3546 0.1189 0.3899; 0.3965 0.1161 0.6393; 0.3549 0.1139 0.8897; 0.3389 0.3618 0.1557; 0.4110 0.3636 0.4055; 0.3365 0.3602 0.6577; 0.4129 0.3593 0.9071; 0.3979 0.6173 0.1385; 0.3543 0.6181 0.3880; 0.3969 0.6164 0.6387; 0.3533 0.6153 0.8890; 0.3434 0.8631 0.1542; 0.4128 0.8637 0.4040; 0.3383 0.8608 0.6565; 0.4130 0.8592 0.9070; 0.6447 0.1339 0.1378; 0.6035 0.1337 0.3877; 0.6464 0.1326 0.6381; 0.6023 0.1334 0.8886; 0.5890 0.3883 0.1558; 0.6618 0.3891 0.4066; 0.5869 0.3887 0.6564; 0.6615 0.3903 0.9062; 0.6468 0.6333 0.1390; 0.6037 0.6343 0.3888; 0.6469 0.6336 0.6383; 0.6029 0.6342 0.8890; 0.5920 0.8884 0.1567; 0.6634 0.8901 0.4069; 0.5875 0.8891 0.6568; 0.6604 0.8897 0.9073; 0.8895 0.1281 0.1460; 0.8528 0.1152 0.3929; 0.8967 0.1173 0.6397; 0.8498 0.1212 0.8868; 0.8397 0.3702 0.1527; 0.9108 0.3622 0.4074; 0.8372 0.3620 0.6563; 0.9136 0.3600 0.9067; 0.8967 0.6220 0.1379; 0.8542 0.6163 0.3887; 0.8966 0.6167 0.6385; 0.8515 0.6128 0.8907; 0.8434 0.8684 0.1525; 0.9143 0.8594 0.4066; 0.8373 0.8627 0.6531; 0.9026 0.8560 0.8981"}}, "run_times": ["tighter r²SCAN+rVV10 relaxations of the phases in our DFT code, 4 runs (96 atoms): 611 to 644 s each on 8 vCPUs (Intel Xeon).", "one route's r²SCAN+rVV10 relaxations and elastic bands in our DFT code, with starts and steps from PET-MAD, 3 runs (96 atoms): 697 to 2,283 s each on 4 vCPUs (AMD EPYC).", "a search for paths with PET-MAD, and its r²SCAN+rVV10 saddles in our DFT code (96 atoms): 904 s on 8 vCPUs (AMD EPYC).", "a search for paths with PET-MAD, and its r²SCAN+rVV10 saddles in our DFT code (96 atoms): 1,504 s on 16 vCPUs (AMD EPYC).", "r²SCAN+rVV10 single points in our DFT code, with a search for lower electronic states and Bader charges (96 atoms): 1,090 s on 8 vCPUs (AMD EPYC).", "the phases, bands and saddle relaxed again in r²SCAN, in our DFT code, with steps from PET-MAD (96 atoms): 2,576 s on 4 vCPUs (AMD EPYC).", "tighter r²SCAN relaxations of the phases in our DFT code (96 atoms): 565 s on 8 vCPUs (Intel Xeon).", "r²SCAN single points in our DFT code, with a search for lower electronic states (96 atoms): 548 s on 8 vCPUs (AMD EPYC).", "the phases, bands and saddle relaxed again in PBEsol, in our DFT code, with steps from PET-MAD (96 atoms): 1,666 s on 4 vCPUs (AMD EPYC).", "tighter PBEsol relaxations of the phases in our DFT code (96 atoms): 119 s on 8 vCPUs (AMD EPYC).", "PBEsol single points in our DFT code, with a search for lower electronic states (96 atoms): 290 s on 8 vCPUs (AMD EPYC).", "the phases, bands and saddle relaxed again in LDA, in our DFT code, with steps from PET-MAD (96 atoms): 2,067 s on 4 vCPUs (AMD EPYC).", "tighter LDA relaxations of the phases in our DFT code (96 atoms): 132 s on 8 vCPUs (AMD EPYC).", "LDA single points in our DFT code, with a search for lower electronic states (96 atoms): 328 s on 8 vCPUs (AMD EPYC).", "HSE06 single points in our DFT code, with a search for lower electronic states (96 atoms): 87 s on one H200.", "r²SCAN+rVV10 single points in our DFT code, with a search for lower electronic states and Berry phases (96 atoms): 1,506 s on 8 vCPUs (AMD EPYC).", "r²SCAN single points in our DFT code, with a search for lower electronic states and Berry phases (96 atoms): 1,338 s on 8 vCPUs (AMD EPYC).", "PBEsol single points in our DFT code, with a search for lower electronic states and Berry phases (96 atoms): 969 s on 8 vCPUs (AMD EPYC).", "LDA single points in our DFT code, with a search for lower electronic states and Berry phases (96 atoms): 762 s on 8 vCPUs (AMD EPYC)."]}